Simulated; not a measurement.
{"formula": "BiI2Cl", "space_group": "C2/m", "property": "refractive index and optical absorption", "method": {"name": "r²SCAN+rVV10 by independent particles, moved to HSE06's gap, without excitons, local fields, phonons or spin–orbit coupling", "program": "dft", "known_error": "In our tests on 54 crystals with direct gaps over 1.2 eV, it missed the refractive index measured below the gap by 3% on average, while Abbe numbers were about a quarter too high, and absorption near the edge was often only half the measured."}, "notes": ["Local fields would lower the index and the absorption most for light polarised perpendicular to its layers. In our tests on four layered semiconductors, that index less the one within the layers was 0.2 to 0.6 too high, so a large birefringence may be half the real one, and a small one many times too small or of the wrong sign. If p, d or f levels of Bi and I form a band edge, spin–orbit coupling mixes them, which can brighten a weak or forbidden transition, though not one that parity forbids, and can shrink the spread between polarisations.", "The onsets share the error of HSE06's gap. In our tests on 56 compounds of Tl, Pb or Bi, HSE06 without spin–orbit coupling missed the measured gap by 0.5 eV on average, and was usually too wide.", "Coordinates of k are in the reciprocal axes of the conventional cell.", "The remaining notes are on the crystal's structure and ground state.", "Without spin–orbit coupling, the gap in r²SCAN+rVV10 of a compound of Pb, Bi or Po can be far wider than the real one, as it is in PbTe and Bi₂Te₃.", "With spin–orbit coupling a gap in r²SCAN+rVV10 is usually too narrow, so it needn't be nearer the real one than the gap without."], "caution": "Some of these results are doubtful; see the notes after them.", "structure": {"cell": {"a": 7.493, "b": 12.503, "c": 7.265, "beta": 109}, "sites": [["Bi", "4g", 0, 0.1635, 0], ["I", "8j", 0.2528, 0.1648, 0.7389], ["Cl", "4i", 0.2066, 0, 0.2276]], "relaxed_in": "r²SCAN+rVV10", "starting_structure": "a calculated one from the Open Quantum Materials Database"}, "values": {"refractive_index_at_long_wavelengths": 2.39, "electronic_permittivity": 5.71, "refractive_index_at_589_nm": 2.59, "refractive_index_at_589_nm_by_polarisation": {"at 49° from c": 2.45, "along b": 2.5, "at 30° from a": 2.81}, "birefringence_at_long_wavelengths": 0.256, "birefringence_at_589_nm": 0.363, "abbe_number": 8.7, "onset_of_direct_absorption_at_1_per_μm_eV": 3.3, "onset_above_band_gap_eV": 0.44, "onset_of_direct_absorption_at_10_per_μm_eV": 3.52, "direct_absorption_at_589_nm_per_μm": 0, "efficiency_of_an_ideal_solar_cell_0.5_μm_thick_by_direct_absorption_percent": 2.6}, "ground_state": {"method": "r²SCAN+rVV10", "program": "dft", "energy_above_hull_meV_per_atom": 26, "magnetic_order": "none"}, "notes_on_the_results": {"notes": ["Every transition is moved up by 0.44 eV, which makes the least direct gap 2.98 eV, as in HSE06. The band gap in HSE06 is 2.86 eV, and without phonons nothing is absorbed between the two.", "The transition across r²SCAN+rVV10's least direct gap, at a point near k = (0.24, 0.01, 0.19), is weak: its Kane energy 2|p|²/m is 0.14 eV, as a mean over polarisations. The first transition at that point whose mean Kane energy is 1 eV or more lies 0.96 eV higher.", "Direct absorption that is under 1 per μm, but can still matter in a thick piece, begins at the least direct gap of 2.98 eV.", "Some polarisation reaches 1 per μm at 3.09 eV, and at 3.42 eV all of them do, a spread of 0.33 eV. The first polarisation lies along b and the last at 14° from c, 90° apart.", "Up to 10 eV, the mean ε₂, smoothed by 0.1 eV, has a peak of 12 at 4.7 eV.", "Sunlight (AM1.5G) offers 2.7 mA/cm² above the band gap of 2.86 eV, of which a film 500 nm thick on a mirror, with no reflection at its front, absorbs 1.1 by direct transitions. With only the radiative loss of a perfect absorber with that gap, a film's efficiency would be 2.6%.", "Spin–orbit coupling, which is left out, narrows the least direct gap by 0.92 eV, and may move the onsets by as much. The absorption at 589 nm could then be much stronger. The Abbe number would be lower, with the edge so near to blue light. A solar cell's efficiency could be far from this one."]}, "run_times": {"this_property": ["HSE06 single point with band energies (8 atoms, 30 k-points, bands at 8 k-points): 44 s on 16 vCPUs (Intel Xeon).", "r²SCAN+rVV10 single point with independent-particle optics (8 atoms, 60 k-points, 30-point k-mesh for the optics, 110 bands, k·p interpolation between the k-points): 1.9 min on 4 vCPUs (Intel Xeon).", "r²SCAN+rVV10 single point with independent-particle optics (8 atoms, 60 k-points, 1 k-point for the optics, 22 empty bands): 29 s on 4 vCPUs (Intel Xeon).", "Together these used 21 vCPU-minutes."]}}